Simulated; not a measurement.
{"title": "Selective deposition: Ru(cymene)(chd) [(1,3-cyclohexadiene)(p-cymene)ruthenium] on a layer of the inhibitor aniline on bare Cu(111)", "layer": {"each_molecule_binds_by": "aniline → C₆H₆N* + ½ H₂", "molecules_in_the_full_cell": 8, "molecules_per_nm2": 5.4, "note": "The layer is taken as given here, whether or not it would form and last at a process's temperature."}, "notation": "A star marks what is bound to the surface, and an inhibitor's group is written as its formula in square brackets.", "series": [{"series": "Selective deposition: Ru(cymene)(chd) [(1,3-cyclohexadiene)(p-cymene)ruthenium] on a layer of aniline on each surface", "what_changes": "the surface"}, {"series": "Selective deposition: each precursor on a layer of aniline on bare Cu(111)", "what_changes": "the precursor"}, {"series": "Selective deposition: Ru(cymene)(chd) [(1,3-cyclohexadiene)(p-cymene)ruthenium] on a layer of each inhibitor on bare Cu(111)", "what_changes": "the inhibitor"}], "method": {"slab": "The slab was cut from the bulk crystal, with 4 atomic layers. The lowest 2 are held at the bulk's places. Its pattern was then repeated in a wider cell. Learned potentials proposed the layer's packing. For this record DFT relaxed all but the 54 held atoms of the slab's 212 (Cu₁₀₈C₄₈H₄₈N₈), in a periodic cell of 13.08 by 13.08 Å at 120° (1.48 nm²) that is 32.5 Å high. Those atoms and that height are the full layer's.", "dft": "Plane-wave PAW DFT, with a cutoff of 510 eV (around which the plane waves fade out), a 2×2 mesh of k-points shifted from Γ by 0.5 and 0.5 of a step, Gaussian smearing of 0.2 eV and a dipole correction. Each gas is one molecule in a box, at the same cutoff. Structures were converged on r²SCAN+rVV10's own forces, to 0.05 eV/Å, or at worst 0.1, unless a doubt says otherwise, by our optimiser, in which a learned potential only chooses the next point. Each energy is then a single point with a search for lower electronic states, magnetic ones included. The values in optB88-vdW and rev-vdW-DF2 are such single points on r²SCAN+rVV10's structures, and not those methods' own minima or saddles.", "search": "The structures were proposed by the potential PET-MAD (PET-MAD-S 1.6, learned from r²SCAN without spin), with D3(BJ) added. For binding, the whole precursor was dropped on the layer from up to 40 starts, and the lowest were briefly annealed with the layer. A reaction's own start counts as bound too, unless the potential's way in to it has a hump that would hinder it. A lower start behind such a hump is noted, or listed as a reaction if it binds by over 1.8 eV. Each search's energies count from the lowest, in DFT, of a few forms of the layer alone, among them any lower one that it had itself made. These reactions were searched, unless a note says otherwise: the sort that is fastest on the clean face and up to two others, at the roomiest places that the layer leaves, and the likeliest of a few sorts of attack on the inhibitor. For each, the precursor was lowered into the layer from up to 40 starts, held with its bonds half made, and annealed. The lowest structures were climbed to saddles, or scanned along those bonds. Where the top was low, the precursor was also drawn back out by stages, to look for a higher point on its way in. DFT then converged the best path's top and its products, but didn't follow the path between them. A saddle has a negative curvature in DFT along the reacting bonds, and may have soft unstable motions besides. Where none was reached, the top is a structure that springs held, without the springs' energy, which can lie above or below the true saddle. Where the way in has a top too, the values are for the one whose free energy at 500 K is estimated to be higher, and each rate takes whichever is higher by its own method and temperature. A second learned potential also annealed some of the best structures, and its structure is used where DFT found that clearly lower. A lower pose or path, or another reaction altogether, may exist.", "states": "All of these are r²SCAN+rVV10's, unless a key names another method. An atom's number is its place in the cell, and a bonded neighbour is any atom within about 1.3 times the sum of the covalent radii, which at a saddle can be a mere contact. Energies count from the surface before the step, with any arriving gas far away. The dipole is the whole cell's, and is positive where its positive end is on top. The room above a site is the mean distance to the inhibitors' nearest heavy atom from points 1.5, 3 and 4.5 Å above it, each counted up to 6 Å. Positions are those of the precursor and the atoms that hold it, with the vacuum along +z.", "rates": "Rates are by transition-state theory, from each named method's energies on r²SCAN+rVV10's structures, with a value for each temperature. The spread is the range of the methods' logarithms. rev-vdW-DF2 and optB88-vdW are close kin, so their agreement shows little. Gases are ideal, with their translation, rigid rotation, symmetry number and spin. Estimated vibrations come from a rule of ours, which turns a gas's rigid motions into soft vibrations and is fitted to calculated ones, so their prefactors are only typical ones. On 919 calculated states, most of them outside that fit, it misses the free energy's thermal part by 12% on average (about 13-fold in a rate at 280 °C), and by far more with bulky ligands, so it's shifted to match a like calculated state where there is one. For a bulky precursor that is bonded or reacting on an insulator's layer, that shift instead comes from fits of ours to how tightly its structure is held, made on about 4,000 calculated states. With each face left out in turn, they miss those states' thermal part by 5% on average (about threefold in a rate at 250 °C). They're less sure in the most crowded states, and at a top that is no saddle. On a conductor's layer the same fits are used, and are less sure, since they were made on insulators. They're corrected there by half of their mean miss on the clean face, for that precursor or else for others. Every site is taken to cover 0.2 nm², to match the calculated one, to ignore its neighbours and to trap each molecule that strikes it while it's empty. Desorption follows from that by detailed balance. “At once” marks a constant over kT/h, about 10¹³ s⁻¹, where this theory fails and no spread is given. A reaction's rate is how fast an unreacted site is converted for good, if that were its only reaction. A product can fall back until its by-product leaves, or until a further step uses it up, which is assumed to take a second. Only the time that a site spends unreacted is counted, so a rate can exceed that step's. An H atom that splits off an arriving molecule on a metal is assumed not to return. The rate includes the wait for a molecule, so it can't exceed the collisions, and methods that all reach that limit may still differ on the barrier. Tunnelling, other conformers and a weakly bound molecule's free gliding are left out, so the spread isn't the whole error. These are single steps on an ideal face, and not rates of growth."}, "known_errors": ["This method's transition states missed our check against measurements: r²SCAN+rVV10 put 18 of 19, mostly of small molecules on silicon and metals, lower against the gas than experiments do, and was off by 0.38 eV on average (76% of their mean size, or 3.7 decades in a rate at 250 °C), and rev-vdW-DF2 by 0.30 eV (59%). A second check judged r²SCAN+rVV10's mean errors by pass marks that we fixed beforehand. Its measurements are mostly of small molecules, and its desorptions mostly of weakly bound ones, near 200 K. The 55 free-energy barriers to desorption from metals were 22% off, mostly too high, which passes, but is no better than guessing one value for all (rev-vdW-DF2 was 30% off, mostly too low, and misses). Without Au and Ag r²SCAN+rVV10's error is 32%, which would miss. The 31 on bare oxides and graphite were 18% off, which passes (rev-vdW-DF2 was 29% off, and misses). The 20 prefactors of desorption were 1.5 decades off, mostly too high, which only just passes, but is no better than guessing one value for all. The 16 free-energy barriers to a first reaction on metals were 26% off, mostly too low, which misses (rev-vdW-DF2 was 26% off, mostly too low, and misses). The 14 free-energy barriers to a layer's decomposition on metals were 51% off, mostly too high, which misses, and is no better than guessing one value for all (rev-vdW-DF2 was 50% off, and misses). The worst was four times too high, in a perfect layer that left its fragments no free site, and 3 more layers gave no value. The 10 chances that a precursor reacts at a collision were 4.2 decades off, too high in 8, which misses, and is no better than guessing one value for all (rev-vdW-DF2 was 4.0 decades off, too high in 8, and misses). About half of those references are our estimates from the dose that saturates a face, whereas the calculation is for its best site. The 12 chances that H₂ or CH₄ reacts at a collision with a metal were 1.6 decades off, too high in 12, which passes (rev-vdW-DF2 was 1.0 decades off, too high in 10, and passes). The 43 full layers' densities were 27% off, which misses. On metals the outcome was right for 42 of 43 molecules that react on heating, and 18 of 27 that leave whole, which misses. Another 5 of its slowest cases hadn't ended. No rate was checked for a precursor of Mo, Ru or Hf, on a native oxide, or for any precursor on a layer.", "The layer is one packing in a small periodic cell, on an ideal slab, and a missing molecule repeats in every cell. A real layer has a range of gaps, and boundaries and dirt, and can spread aside to make room. A co-reactant can also change it, as by hydrolysing a silane's remaining ligands. So these numbers don't say whether a real film grows. No barrier in a layer has been checked against a measurement.", "Forty cases on layers were searched again, from another seed and with twice the effort. In r²SCAN+rVV10, 76 bound states moved by 0.06 eV on average (5% of the binding), and three were lower by 0.2 to 0.9 eV. 126 reactions' tops moved by 0.15 eV (13% of their mean distance from the gas's level): 12 were lower by 0.2 to 1.3 eV, and 14 higher by 0.2 to 1.0. So the fastest rate at 250 °C moved over a hundredfold on 17 of 75 faces. Both searches share their potentials and their rules for sites, and can miss the same path.", "Outside the rates, energies are electronic ones, extrapolated to no smearing, with no zero-point, thermal or entropy terms and no spin–orbit coupling. They hold for this slab and coverage, and the slab's size wasn't varied for this case.", "These are calculated steps on ideal slabs, and no forecast of whether or where a film grows, even where the methods agree. A rule that we built on such steps called 22 of 50 published cases of selective deposition rightly (44%), where always saying “no selectivity” gets 25."], "on_the_full_layer": {"the_layer_alone": {"room_above_the_roomiest_site_Å": 1.9, "work_function_eV": 3.88, "dipole_e_Å": 0.87}, "binding": {"value": {"quantity": "adsorption energy of the whole precursor, which is negative where it binds", "eV": {"r²SCAN+rVV10": -0.7, "optB88-vdW": -0.92, "rev-vdW-DF2": -0.63}, "agreement": "The slab's 3 methods with dispersion agree on the sign, and span 0.29 eV, or 41% of r²SCAN+rVV10's value."}, "held_by": "no bond or hydrogen bond, going by distances", "shortest_distances_Å": {"its H to an inhibitor's H": 2.15}, "height_of_its_Ru_above_the_undisturbed_layer's_highest_heavy_atom_Å": 4.0, "bader_charge_of_the_bound_molecule_e": 0.0}, "reactions": [{"sort": "scission of its Ru–cymene bond", "equation": "Ru(cymene)(chd) → Ru(chd)* + cymene*"}, {"sort": "scission of one of its C–H bonds", "equation": "Ru(cymene)(chd) → C₁₆H₂₁Ru* + H*, by C–H scission"}], "not_searched": ["No attack on the inhibitor was searched, since none of the usual sorts suits it and this precursor."], "rates": {"celsius": [150, 250, 350], "gas_pressure_Pa": 10, "log10_collisions_with_a_site_per_second": [4.2, 4.1, 4.1], "the_whole_molecule": {"vibrations": "estimated", "entropy_of_adsorption_J_per_mol_K_at_250_C_and_1_bar": -211, "desorption": {"log10_rate_constant_per_second": {"r²SCAN+rVV10": [11.9, "at once", "at once"], "rev-vdW-DF2": [12.7, "at once", "at once"], "optB88-vdW": [9.3, 11.2, 12.4], "spread": [3.4, null, null]}}, "log10_share_of_sites_taken_if_it_did_not_react": {"r²SCAN+rVV10": [-7.8, -9.2, -10.1], "rev-vdW-DF2": [-8.5, -9.8, -10.6], "optB88-vdW": [-5.1, -7.1, -8.3], "spread": [3.4, 2.7, 2.3]}}, "reactions": [{"equation": "Ru(cymene)(chd) → Ru(chd)* + cymene*"}, {"equation": "Ru(cymene)(chd) → C₁₆H₂₁Ru* + H*, by C–H scission"}]}}, "on_the_layer_with_one_molecule_missing": {"the_layer_alone": {"room_above_the_roomiest_site_Å": 2.7, "work_function_eV": 3.91, "dipole_e_Å": 0.85}, "binding": {"value": {"quantity": "adsorption energy of the whole precursor, which is negative where it binds", "eV": {"r²SCAN+rVV10": -0.74, "optB88-vdW": -0.97, "rev-vdW-DF2": -0.66}, "agreement": "The slab's 3 methods with dispersion agree on the sign, and span 0.31 eV, or 42% of r²SCAN+rVV10's value."}, "held_by": "no bond or hydrogen bond, going by distances", "shortest_distances_Å": {"its H to an inhibitor's H": 2.12}, "height_of_its_Ru_above_the_undisturbed_layer's_highest_heavy_atom_Å": 3.4, "bader_charge_of_the_bound_molecule_e": 0.01}, "reactions": [{"sort": "scission of its Ru–cymene bond", "equation": "Ru(cymene)(chd) → Ru(chd)* + cymene*", "outcome": "Its products didn't keep their bonds as DFT relaxed them."}, {"sort": "scission of one of its C–H bonds", "equation": "Ru(cymene)(chd) → C₁₆H₂₁Ru* + H*, by C–H scission"}], "not_searched": ["No attack on the inhibitor was searched, since none of the usual sorts suits it and this precursor."], "rates": {"celsius": [150, 250, 350], "gas_pressure_Pa": 10, "log10_collisions_with_a_site_per_second": [4.2, 4.1, 4.1], "the_whole_molecule": {"vibrations": "estimated", "entropy_of_adsorption_J_per_mol_K_at_250_C_and_1_bar": -211, "desorption": {"log10_prefactor_per_second_at_250_C": 18.9, "arrhenius_activation_energy_eV_at_250_C": {"r²SCAN+rVV10": 0.63, "optB88-vdW": 0.85}, "log10_rate_constant_per_second": {"r²SCAN+rVV10": [11.4, 12.9, "at once"], "rev-vdW-DF2": [12.4, "at once", "at once"], "optB88-vdW": [8.7, 10.7, 12.0], "spread": [3.7, null, null]}}, "log10_share_of_sites_taken_if_it_did_not_react": {"r²SCAN+rVV10": [-7.3, -8.8, -9.8], "rev-vdW-DF2": [-8.2, -9.5, -10.4], "optB88-vdW": [-4.6, -6.6, -7.9], "spread": [3.6, 2.9, 2.5]}}, "reactions": [{"equation": "Ru(cymene)(chd) → C₁₆H₂₁Ru* + H*, by C–H scission"}]}}, "run_times": ["annealing of the layer with the learned potential PET-MAD and D3(BJ), 2 runs (199 to 212 atoms): 478 to 1,169 s each on 16 vCPUs (AMD EPYC, Intel Xeon).", "search for the precursor's poses on the layer with the learned potential PET-MAD and D3(BJ), 2 runs (238 to 251 atoms): 1,088 to 1,715 s each on 16 vCPUs (AMD EPYC).", "search for the precursor's reaction in the layer with the learned potential PET-MAD and D3(BJ), 4 runs (238 to 251 atoms): 2,969 to 5,770 s each on 16 vCPUs (AMD EPYC, Intel Xeon).", "r²SCAN+rVV10 relaxation of a molecule in the DFT code, with the learned potential PET-MAD choosing the steps (39 atoms): 65 s on 16 vCPUs (AMD EPYC).", "r²SCAN+rVV10 single point of a molecule in the DFT code, with a search for lower electronic states (39 atoms): 84 s on 16 vCPUs (AMD EPYC).", "r²SCAN+rVV10 relaxation, with the learned potential PET-MAD choosing the steps, 8 runs (199 to 251 atoms): 128 to 1,784 s each on 16 vCPUs (AMD EPYC, Intel Xeon).", "anneals by molecular dynamics, and relaxations with a learned potential, and not DFT, 4 runs (238 to 251 atoms): 64 to 117 s each on one shared H100.", "r²SCAN+rVV10 single point, with a search for lower electronic states, 8 runs (199 to 251 atoms): 1,588 to 2,616 s each on 16 vCPUs (AMD EPYC, Intel Xeon).", "r²SCAN+rVV10 held relaxation, with the learned potential PET-MAD choosing the steps, 2 runs (251 atoms): 950 to 1,556 s each on 16 vCPUs (Intel Xeon).", "rev-vdW-DF2 single point, with a search for lower electronic states, 6 runs (199 to 251 atoms): 889 to 1,383 s each on 16 vCPUs (AMD EPYC, Intel Xeon).", "optB88-vdW single point, with a search for lower electronic states, 5 runs (199 to 251 atoms): 946 to 1,951 s each on 16 vCPUs (AMD EPYC, Intel Xeon).", "rev-vdW-DF2 single point of a molecule in the DFT code, with a search for lower electronic states (39 atoms): 52 s on 16 vCPUs (AMD EPYC).", "optB88-vdW single point of a molecule in the DFT code, with a search for lower electronic states (39 atoms): 57 s on 16 vCPUs (Intel Xeon).", "a run of the DFT code that needed more memory, 5 runs (238 to 251 atoms): 1,253 to 1,477 s each on 16 vCPUs (AMD EPYC, Intel Xeon).", "rev-vdW-DF2 single point, with a search for lower electronic states, 2 runs (251 atoms): 538 to 585 s each on 32 vCPUs (AMD EPYC).", "optB88-vdW single point, with a search for lower electronic states, 3 runs (238 to 251 atoms): 503 to 911 s each on 32 vCPUs (AMD EPYC).", "r²SCAN+rVV10 search for a saddle in the DFT code, with the learned potential PET-MAD choosing the steps, 2 runs (238 atoms): 1,229 to 1,800 s each on 16 vCPUs (Intel Xeon)."]}